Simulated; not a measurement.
{"formula": "C8H18Cd2Cl4N2O6", "space_group": "P2_1/c", "property": "refractive index and optical absorption", "method": {"name": "r²SCAN+rVV10 by independent particles, moved to HSE06's gap, without excitons, local fields, phonons or spin–orbit coupling", "program": "dft", "known_error": "In our tests on 54 crystals with direct gaps over 1.2 eV, it missed the refractive index measured below the gap by 3% on average, while Abbe numbers were about a quarter too high, and absorption near the edge was often only half the measured."}, "notes": ["Local fields would lower the index and the absorption most for light polarised perpendicular to its layers. In our tests on four layered semiconductors, that index less the one within the layers was 0.2 to 0.6 too high, so a large birefringence may be half the real one, and a small one many times too small or of the wrong sign.", "The remaining notes are on the crystal's structure and ground state.", "The gap in r²SCAN+rVV10 is typically 20 to 30% too narrow, by our tests."], "structure": {"cell": {"a": 8.583, "b": 14.295, "c": 7.196, "beta": 109.87}, "sites": [["N", "4e", 0.1433, 0.0136, 0.179], ["H", "4e", 0.0138, 0.1359, 0.0557], ["H", "4e", 0.0345, 0.5946, 0.7923], ["H", "4e", 0.0862, 0.5093, 0.279], ["H", "4e", 0.141, 0.099, 0.4182], ["H", "4e", 0.2037, 0.1208, 0.0142], ["H", "4e", 0.2271, 0.5323, 0.65], ["H", "4e", 0.3241, 0.1055, 0.3584], ["H", "4e", 0.3704, 0.5631, 0.4172], ["H", "4e", 0.4769, 0.5682, 0.6445], ["Cd", "4e", 0.3592, 0.7464, 0.0287], ["C", "4e", 0.0058, 0.0399, 0.8194], ["C", "4e", 0.0926, 0.0849, 0.0174], ["C", "4e", 0.2302, 0.0579, 0.3752], ["C", "4e", 0.3163, 0.5167, 0.0275], ["O", "4e", 0.3464, 0.003, 0.706], ["O", "4e", 0.3519, 0.5905, 0.9564], ["O", "4e", 0.3701, 0.5864, 0.5465], ["Cl", "4e", 0.1311, 0.7188, 0.1873], ["Cl", "4e", 0.4133, 0.2445, 0.1342]], "relaxed_in": "r²SCAN+rVV10", "starting_structure": "a measured one from the Crystallography Open Database"}, "values": {"refractive_index_at_long_wavelengths": 1.67, "electronic_permittivity": 2.8, "refractive_index_at_589_nm": 1.69, "refractive_index_at_589_nm_by_polarisation": {"along b": 1.67, "at 6° from a": 1.67, "nearly perpendicular to the ab plane": 1.73}, "birefringence_at_long_wavelengths": 0.061, "birefringence_at_589_nm": 0.064, "abbe_number": 50, "onset_of_direct_absorption_at_1_per_μm_eV": 6.13, "onset_above_band_gap_eV": 0.38, "onset_of_direct_absorption_at_10_per_μm_eV": 6.68, "direct_absorption_at_589_nm_per_μm": 0, "efficiency_of_an_ideal_solar_cell_0.5_μm_thick_by_direct_absorption_percent": 0.0}, "ground_state": {"method": "r²SCAN+rVV10", "program": "dft", "energy_above_hull_meV_per_atom": 119, "magnetic_order": "none"}, "notes_on_the_results": {"notes": ["Every transition is moved up by 0.87 eV, which makes the least direct gap 5.75 eV, as in HSE06. That is also its band gap.", "The transition across r²SCAN+rVV10's least direct gap, at Γ, is weak: its Kane energy 2|p|²/m is 0.02 eV, as a mean over polarisations. That is summed over the 2 transitions within about 0.03 eV of the lowest. The first transition at that point whose mean Kane energy is 1 eV or more lies 0.91 eV higher.", "Direct absorption that is under 1 per μm, but can still matter in a thick piece, begins at the least direct gap of 5.75 eV.", "Some polarisation reaches 1 per μm at 6.08 eV, and at 6.30 eV all of them do, a spread of 0.22 eV. The first polarisation lies along b and the last at 4° from a, 90° apart.", "Up to 13 eV, the mean ε₂, smoothed by 0.1 eV, has peaks of 2.2 at 7.4 eV, 2.5 at 8.8 eV and 2.7 at 9.9 eV.", "The onsets share the error of HSE06's gap. In our tests on crystals other than halides to which it gave 4 to 6 eV, HSE06 missed 14 measured band gaps by 0.4 eV on average, nearly always too narrow, and 28 edges of absorption by as much, either way."]}, "run_times": {"this_property": ["HSE06 single point with band energies (80 atoms, 8 k-points, bands at 4 k-points): 43 s on 32 vCPUs (AMD EPYC).", "r²SCAN+rVV10 single point with independent-particle optics (80 atoms, 24 k-points, 361 bands, k·p interpolation between the k-points): 75 s on 16 vCPUs (AMD EPYC).", "r²SCAN+rVV10 single point with independent-particle optics (80 atoms, 24 k-points, 1 k-point for the optics, 132 empty bands): 63 s on 16 vCPUs (AMD EPYC).", "Together these used 60 vCPU-minutes."]}}